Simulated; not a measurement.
{"formula": "Ba2MgGe2O7", "space_group": "P-42_1m", "property": "point defect", "of": {"defect": "F on O's site", "site": ["O", "4e", 0.3612, 0.8612, 0.7315]}, "method": {"name": "HSE06 supercell at one k-point, with the atoms held where r²SCAN left them after a search in PBEsol, and corrected for its size", "program": "VASP 6.6.1, with our DFT code for the band gap and the permittivities, and pydefect 0.10.1 for the correction"}, "notes": ["Charges from +1 to −1 were calculated, in a supercell of 48 atoms whose images lie 10.1 Å apart. There, at one mean-value k-point, away from Γ, VASP relaxed twelve defect structures with PBEsol, and then, with r²SCAN, the best at each charge that the defect held. A relaxation stops, often at its first step in the second functional, once it is predicted to gain under 4 meV more in the first or 8 meV in the second, and that gain is counted. One that runs out of steps may have up to 50 meV left. The size correction (after Kumagai and Oba) uses a static permittivity of 7.7 to 8.9 by axis. Of three sites it is on the one that is lowest at a charge of +1, by 0.03 and 0.75 eV in PBEsol. Its other charges were started only there, and on another site its levels may differ.", "Only the nearest neighbours are listed, so longer bonds may be left out.", "The remaining notes are on the crystal's structure and ground state.", "The gap in r²SCAN is typically 20 to 30% too narrow, by our tests."], "caution": "Some of these results are doubtful; see the notes after them.", "values": {"host_band_gap_eV": 5.52, "stable_charges": [1, -1], "transition_levels": [{"charges": "+1/-1", "above_valence_band_eV": 3.99, "below_conduction_band_eV": 1.53}]}, "structure": {"cell": {"a": 8.388, "c": 5.562}, "sites": [["Ba", "4e", 0.1651, 0.6651, 0.4911], ["Mg", "2a", 0, 0, 0], ["Ge", "4e", 0.3589, 0.8589, 0.0421], ["O", "2c", 0, 0.5, 0.8394], ["O", "4e", 0.3612, 0.8612, 0.7315], ["O", "8f", 0.0792, 0.1829, 0.8142]], "relaxed_in": "r²SCAN", "starting_structure": "a calculated one from the Materials Project"}, "ground_state": {"method": "r²SCAN", "program": "our DFT code", "energy_above_hull_meV_per_atom": 0, "magnetic_order": "none"}, "notes_on_the_results": {"notes": ["VASP then ran HSE06 on three of the defect's structures and on the perfect cell, with the atoms held. Those are the states that were stable in r²SCAN or might become so, and the hybrid hasn't tested any other charge. The valence-band top is the perfect cell's highest level, moved by r²SCAN's step from its k-point to the true top, and the gap of 5.5 eV is HSE06's by our DFT code.", "As the Fermi level rises through the gap, the defect's charge goes from +1 to −1. (+1/−1) lies 3.99 eV above the valence-band top and 1.53 eV below the conduction-band bottom. It takes more than one electron at once (negative U), and there the charge 0 lies 0.26 eV higher.", "Counting from the valence-band top, the study from r²SCAN's energies, in the same gap, has (+1/−1) at 3.89 eV.", "At a charge of +1, it has 1 Ge at 1.83 Å, where O had 1 Ge at 1.73 Å. At a charge of −1, it has 3 Ba at 2.51 to 2.59 Å, 3 O at 2.71 to 2.82 Å and 2 Ge at 2.74 to 2.95 Å, where O had 1 Ge at 1.73 Å and 1 Ba at 2.68 Å, and lies 0.9 Å off the site.", "HSE06 often makes so wide a gap too narrow, by a few tenths of an eV or, in the widest, by over 2 eV, so levels may lie further from one edge or both than is given, and one just inside the true gap may be missed."], "on_the_method": {"known_error": "Twenty donors' levels were 0.13 eV from measured ones on average, but the eight deeper than 0.1 eV were 0.3 off and the worst 1.2."}}, "run_times": {"this_property": ["Our DFT code, r²SCAN single point (24 atoms, 24 k-points): 16 s on 4 vCPUs (AMD EPYC).", "Our DFT code, HSE06 single point with band energies (24 atoms, 16 k-points, bands at 1 k-point): 65 s on 16 vCPUs (AMD EPYC).", "Our DFT code, r²SCAN single point with band energies (24 atoms, 54 k-points, bands at 4 k-points): 25 s on 4 vCPUs (AMD EPYC).", "Our DFT code, r²SCAN DFPT Γ-point phonons, permittivity and Born charges with their ground state (24 atoms, 24 k-points, further k-points of its own for the field's response): 76 s on 16 vCPUs (AMD EPYC).", "pydefect, finite-size charge corrections, 13 runs: 2 to 3 s each on 4 vCPUs (AMD EPYC), summing to 29 s.", "Its runs, timed or not, include those on the perfect crystal, and the semilocal search for the defect's structures."]}}